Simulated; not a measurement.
{"formula": "Ba2YPdO6", "space_group": "Fm-3m", "property": "magnetic moments under pressure", "method": {"name": "r²SCAN, from cells of slightly less and more volume with the shape and atoms relaxed, at 0 K", "program": "dft", "known_error": "In our tests of r²SCAN on three strongly magnetic metals, the net moment's fall with pressure was within 12% of the measured one in two of them, but three times too small in YFe₂, and in 29 crystals whose d ln m/d ln V was 1 or more, another meta-GGA found no magnetic order in half, and typically differed by a factor of two in the rest."}, "notes": ["The remaining notes are on the crystal's structure and ground state.", "Without a U, r²SCAN can turn an insulating oxide or halide with moments into a metal.", "r²SCAN can give a metal moments that are too large, or that the real one lacks, and can choose the wrong order."], "caution": "The crystal's structure or ground state is in some doubt; see the notes after the results.", "values": {"log_moment_slope_with_log_volume": 0.14, "hydrostatic_bulk_modulus_GPa": 140}, "structure": {"cell": {"a": 8.346}, "sites": [["Ba", "8c", 0.25, 0.25, 0.25], ["Y", "4a", 0, 0, 0], ["Pd", "4b", 0.5, 0.5, 0.5], ["O", "24e", 0.2637, 0, 0]], "relaxed_in": "r²SCAN", "starting_structure": "a calculated one from the Alexandria database"}, "ground_state": {"method": "r²SCAN", "program": "dft", "energy_above_hull_meV_per_atom": 18, "magnetic_order": "ferromagnetic"}, "notes_on_the_results": {"notes": ["With 2% less and more volume (steps of 0.02 in ln V), and the shape and atoms relaxed, in the same magnetic order, the pressure changes by +2.94 and −2.68 GPa, which is a bulk modulus of 140 GPa.", "The integral of the spin density's size, which is 0.11 μB per atom, changes by −0.28% when squeezed and by +0.29% when stretched, so d ln m/d ln V is 0.14. The net moment doesn't change.", "The remaining notes are on the crystal's structure and ground state.", "The Pd ions lie on a symmetry axis and, by a rough count from the net moment, may have their d level partly filled. Uniform strains that split it led to no clearly lower state, but no run started from a Jahn–Teller distortion that alternates from ion to ion. So r²SCAN could have missed a gap that needs such a distortion, or an order of the orbitals or charges."]}, "run_times": {"this_property": ["r²SCAN relaxation in a fixed cell, 3 runs (10 atoms, 9×9×9 k-mesh, spin-polarised): from 8 s (1 step) to 11 s (3 steps) on 16 vCPUs, summing to 29 s."]}}